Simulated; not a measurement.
{"formula": "Rb3Ag2HgCl9", "space_group": "P-3m1", "property": "electric field gradients and quadrupole couplings", "method": {"name": "r²SCAN+rVV10", "program": "dft", "known_error": "These runs use's own PAW data, which differ from the ground state's."}, "notes": ["The gradients are for atoms at rest. Vzz is the tensor's principal value of largest size. A coupling is the size of eQVzz/h, for the isotope's tabulated quadrupole moment Q (Stone, IAEA, INDC(NDS)-0833, 2021). A site's number counts its element's sites in the structure's order.", "Spin–orbit coupling is left out, which can move the gradients at and beside Hg. In our tests it moved some heavy elements' by next to nothing, and Bi's in Bi₂Se₃ by over half.", "We haven't compared a gradient at Hg with measurement, so the known error doesn't cover it.", "The remaining notes are on the crystal's structure and ground state.", "By the formula's charges, there are holes on its Ag, its Hg or its anions, which r²SCAN+rVV10 may spread too far. So the real crystal may have moments or a gap, as most other salts with such holes do in our calculations."], "caution": "Some of these results are doubtful; see the notes after them.", "structure": {"cell": {"a": 7.226, "c": 8.854}, "sites": [["Rb", "1a", 0, 0, 0], ["Rb", "2d", "1/3", "2/3", 0.3318], ["Ag", "2d", "1/3", "2/3", 0.8396], ["Hg", "1b", 0, 0, 0.5], ["Cl", "3e", 0.5, 0, 0], ["Cl", "6i", 0.1686, 0.8314, 0.6705]], "relaxed_in": "r²SCAN+rVV10", "starting_structure": "a calculated one from the Alexandria database"}, "values": {"sites": {"Rb1": {"Vzz_1e21_V_per_m2": 0.08, "asymmetry": 0.0, "isotope": "87Rb", "quadrupole_coupling_size_MHz": 0.259, "highest_NQR_line_MHz": 0.13}, "Rb2": {"Vzz_1e21_V_per_m2": -0.03}, "Ag": {"Vzz_1e21_V_per_m2": -0.02}, "Hg": {"Vzz_1e21_V_per_m2": -0.95, "asymmetry": 0.0, "Vzz_axis": "along c", "isotope": "201Hg", "quadrupole_coupling_size_MHz": 8.92, "highest_NQR_line_MHz": 4.46}, "Cl1": {"Vzz_1e21_V_per_m2": 20.8, "asymmetry": 0.0, "isotope": "35Cl", "quadrupole_coupling_size_MHz": 41.1, "highest_NQR_line_MHz": 20.5}, "Cl2": {"Vzz_1e21_V_per_m2": 19.0, "asymmetry": 0.0, "isotope": "35Cl", "quadrupole_coupling_size_MHz": 37.6, "highest_NQR_line_MHz": 18.8}}}, "ground_state": {"method": "r²SCAN+rVV10", "program": "dft", "energy_above_hull_meV_per_atom": 20, "magnetic_order": "none"}, "notes_on_the_results": {"notes": ["At Hg, a coarser mesh of k-points changes the gradient by 5%.", "At Rb1, Rb2, Ag, Cl1 and Cl2, a coarser mesh of k-points may change the gradient by up to a quarter, or by 0.04 × 10²¹ V/m² where it is small.", "At Rb2 the asymmetry comes out as 0.00, and 87Rb's coupling and highest NQR line as 0.085 and 0.042 MHz. Only Vzz is given as a value, and it shows only that the gradient is near zero, since in a metal so small a one may be mostly the k-mesh's noise.", "At Ag the asymmetry comes out as 0.00. Only Vzz is given as a value, and it shows only that the gradient is near zero, since in a metal so small a one may be mostly the k-mesh's noise.", "The remaining notes are on the crystal's structure and ground state.", "The ground state's Fermi level lies about 0.6 eV below a gap of about 1.1 eV, with 2 holes between them for every 15 atoms."]}, "run_times": {"this_property": ["r²SCAN+rVV10 single point with electric field gradients (15 atoms, 486 k-points): 2.9 min on 4 vCPUs (Intel Xeon).", "r²SCAN+rVV10 single point with electric field gradients on a coarser k-mesh as a check (15 atoms, 288 k-points): 37 s on 4 vCPUs (Intel Xeon).", "Together these used 14 vCPU-minutes."]}}